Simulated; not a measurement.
{"formula": "Li3GaN2", "space_group": "Ia-3", "property": "spin–orbit splittings at the band edges", "method": {"name": "r²SCAN with spin–orbit coupling", "program": "dft", "known_error": "In our tests on 11 semiconductors with no atom heavier than tellurium, r²SCAN's split-off energies were typically 5% under the measured ones (in Carrier and Wei, arXiv:cond-mat/0403409), while its gaps are usually too narrow, and its spin splittings have had only one test against measurement (Sakano et al., arXiv:1205.3005)."}, "notes": ["The bands, and so the gap, were made self-consistent with spin–orbit coupling, with no atom moved.", "The crystal has an inversion, which with time reversal keeps every level twofold, so no band's spins are split.", "The remaining notes are on the crystal's structure and ground state.", "The gap in r²SCAN is typically 20 to 30% too narrow, by our tests."], "structure": {"cell": {"a": 9.559}, "sites": [["Li", "48e", 0.1147, 0.1464, 0.3776], ["Ga", "16c", 0.118, 0.118, 0.118], ["N", "8a", 0, 0, 0], ["N", "24d", 0.2274, 0, 0.25]], "relaxed_in": "r²SCAN", "starting_structure": "a measured one from the Crystallography Open Database"}, "values": {"r²SCAN_gap_without_the_coupling_eV": 3.07, "r²SCAN_gap_with_the_coupling_eV": 3.07, "valence_top_at": "Γ", "conduction_bottom_at": "Γ", "valence_split_off_energy_eV": 0.01, "valence_spin_splitting_meV": 0, "valence_spin_splitting_coefficient_α_eV_Å": 0, "conduction_spin_splitting_meV": 0, "conduction_spin_splitting_coefficient_α_eV_Å": 0}, "measured": ["Measured: band gap 4.15 eV (cubic).", "Measured: optical gap 4.15 eV (optical absorbance)."], "ground_state": {"method": "r²SCAN", "program": "dft", "energy_above_hull_meV_per_atom": 0, "magnetic_order": "none"}, "notes_on_the_results": {"notes": ["Without the coupling, the valence edge at Γ is a threefold level. With it, the edge there is fourfold, counting spins, and a twofold level lies 9.8 meV lower, which is the split-off energy.", "Without the coupling, the conduction edge isn't a threefold level that lies clear of the other bands, so it gets no split-off energy."]}, "run_times": {"this_property": ["r²SCAN+SOC single point with band energies (48 atoms, 3×3×3 k-mesh, with a search for the band edges over many further k-points): 16 s on 16 vCPUs (AMD EPYC)."]}}